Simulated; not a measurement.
{"formula": "CaTi8Se16", "space_group": "P-3m1", "property": "one free layer's structure and bands, and the energy to peel it off the crystal", "method": {"name": "r²SCAN+rVV10", "program": "dft", "known_error": "Layers with moments or a Hubbard U are all but untested against measurement, and in our tests of r²SCAN+rVV10 on others its exfoliation energies lay within the wide scatter of measurements for three crystals and 35% under the one measurement for a fourth, and of gapless layers only graphene has been compared, whose work function it put 0.3 eV too low."}, "notes": ["The layer's values leave out spin–orbit coupling.", "r²SCAN can give a metal moments that the real one lacks, so the layer's may be false, and so may the bands that it has with them.", "The shortest contact between the crystal's layers is Se–Se.", "The layer was relaxed with about 14 Å of vacuum between its images, keeping its symmetry, and wasn't tested for distortions or unstable vibrations. Its cell is converged to about 0.3% by its stress, with any steps made between relaxations in fixed cells.", "The space group and the ground state are the bulk crystal's, as are the sizes of the errors in the later notes, though their warnings about the method hold for the layer too."], "caution": "Some of these results are doubtful; see the notes after them.", "values": {"exfoliation_energy_meV_per_Å2": 23.6, "exfoliation_energy_meV_per_atom": 41, "layer_band_gap_eV": 0.0, "layer_states_at_fermi_level_per_eV_per_atom": 0.43, "layer_work_function_eV": 5.27, "layer_magnetic_order": "ferromagnetic", "layer_net_moment_μB_per_formula_unit": 1.38, "layer_thickness_between_outermost_nuclei_Å": 10.12, "layer_strain_when_freed_percent": 0.0, "layer_spacing_in_the_crystal_Å": 13.1, "shortest_contact_between_layers_Å": 3.63}, "structure": {"free_layer": {"layer_group_in_its_standard_setting": "p-3m1", "cell": {"a": 7.122, "b": 7.122, "gamma": 120.0}, "columns": ["element", "x", "y", "height_Å", "moment_within_its_sphere_μB"], "atoms": [["Ca", 0.0, 0.0, 0.0, 0.0], ["Ti", 0.0, 0.0, -3.575, 0.19], ["Ti", 0.0056, 0.5028, -3.548, 0.14], ["Ti", 0.4972, 0.5028, -3.548, 0.14], ["Ti", 0.4972, 0.9944, -3.548, 0.14], ["Ti", 0.5028, 0.0056, 3.548, 0.14], ["Ti", 0.5028, 0.4972, 3.548, 0.14], ["Ti", 0.9944, 0.4972, 3.548, 0.14], ["Ti", 0.0, 0.0, 3.575, 0.19], ["Se", 0.1668, 0.3336, -5.059, -0.01], ["Se", 0.1668, 0.8332, -5.059, -0.01], ["Se", 0.6664, 0.8332, -5.059, -0.01], ["Se", 0.6667, 0.3333, -5.013, -0.01], ["Se", 0.337, 0.1685, -2.005, -0.02], ["Se", 0.8315, 0.1685, -2.005, -0.02], ["Se", 0.8315, 0.663, -2.005, -0.02], ["Se", 0.3333, 0.6667, -1.986, -0.01], ["Se", 0.6667, 0.3333, 1.986, -0.01], ["Se", 0.1685, 0.337, 2.005, -0.02], ["Se", 0.1685, 0.8315, 2.005, -0.02], ["Se", 0.663, 0.8315, 2.005, -0.02], ["Se", 0.3333, 0.6667, 5.013, -0.01], ["Se", 0.3336, 0.1668, 5.059, -0.01], ["Se", 0.8332, 0.1668, 5.059, -0.01], ["Se", 0.8332, 0.6664, 5.059, -0.01]], "relaxed_in": "r²SCAN+rVV10"}, "bulk_crystal": {"cell": {"a": 7.122, "c": 13.096}, "sites": [["Ca", "1a", 0, 0, 0], ["Ti", "2c", 0, 0, 0.2727], ["Ti", "6i", 0.4972, 0.5028, 0.2706], ["Se", "2d", "1/3", "2/3", 0.1512], ["Se", "2d", "1/3", "2/3", 0.6175], ["Se", "6i", 0.1667, 0.8333, 0.3857], ["Se", "6i", 0.1686, 0.8314, 0.8473]], "relaxed_in": "r²SCAN+rVV10", "starting_structure": "a guess, made by putting other elements into another crystal's structure, and relaxing or resizing it with learned potentials"}}, "ground_state": {"method": "r²SCAN+rVV10", "program": "dft", "energy_above_hull_meV_per_atom": 10, "magnetic_order": "none"}, "notes_on_the_results": {"notes": ["Unlike the crystal, the free layer has moments, from a start with parallel spins, which alone was tried."]}, "run_times": {"this_property": ["r²SCAN+rVV10 single point, 11 runs (25 atoms): from 8 s (64 k-points, cell with vacuum) to 1.9 min (320 k-points) on 16 vCPUs, summing to 9.2 min.", "r²SCAN+rVV10 relaxation in a fixed cell, 2 runs (25 atoms, 64 k-points, spin-polarised, cell with vacuum): 60 s (5 steps) and 80 s (4 steps) on 16 vCPUs (Intel Xeon).", "r²SCAN+rVV10 single point with band energies (25 atoms, 64 k-points, bands at 50 k-points, spin-polarised, cell with vacuum): 2.2 min on 16 vCPUs (Intel Xeon).", "Together these used 3.7 vCPU-hours."]}}